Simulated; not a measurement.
{"formula": "Ag3CrF7", "space_group": "Cm", "property": "surface energy and work function", "of": {"face": "(1 0 0)", "terminations": ["2 F, with F at 0.27 Å beneath it as cut", "2 F, with F at 0.10 Å beneath it as cut"]}, "method": {"name": "r²SCAN on a slab", "program": "dft", "known_error": "In our r²SCAN tests on four faces of Fe and Ni, work functions were 0.25 to 1.0 eV too low, and Fe's mean surface energy matched measurement; other magnets' are untested."}, "notes": ["The slab was started in the crystal's magnetic order, and no other was tried at the face.", "The surface stress is rough: in our test on one face of a metal, it went from 0.8 to 1.9 N/m with the mesh and the thickness.", "The moments are sizes, for each element's outermost atoms, however deep those lie. Each is within a sphere whose radius is about 0.4 of its atom's shortest bond, so a change in that bond at the face changes the value by that alone.", "The slab's two sides differ, so its energy and stress are their means, and any pair of numbers is in the order of the terminations.", "The slab's atoms weren't shaken in DFT, so any distortion that orders the orbitals at the face may have been missed. In our tests with a U on six faces whose ions have a choice of orbitals, shaking lowered two surface energies, by 12 and 23%.", "The slab is bare and stoichiometric. A learned potential (PET-OMat) chose its cut and starting positions, from which r²SCAN relaxed it, with its middle held. A reconstruction may have been missed, and no other thickness was tried.", "The remaining notes are on the crystal's structure and ground state.", "Without a U, r²SCAN can turn an insulating oxide or halide with moments into a metal.", "r²SCAN can give a metal moments that are too large, or that the real one lacks, and can choose the wrong order."], "caution": "Some of these results are doubtful; see the notes after them.", "structure": {"cell": {"a": 8.043, "b": 7.359, "c": 5.89, "beta": 121.73}, "sites": [["Ag", "2a", 0, 0, 0], ["Ag", "4b", -0.0002, 0.245, 0.5836], ["Cr", "2a", 0.4995, 0, 0.0771], ["F", "2a", 0.3556, 0, 0.2458], ["F", "2a", 0.6184, 0, 0.8703], ["F", "2a", 0.9945, 0, 0.3836], ["F", "4b", 0.1574, 0.317, 0.3076], ["F", "4b", 0.3405, 0.1897, 0.8473]], "relaxed_in": "r²SCAN", "starting_structure": "a calculated one from the Alexandria database", "slab": {"atoms": 44, "thickness_A": 13.7, "surface_cell": {"a": 5.89, "b": 7.36, "gamma": 90.0}}}, "values": {"mean_surface_energy_J_per_m2": 0.2, "work_function_eV": [7.19, 7.21], "mean_tensile_surface_stress_averaged_over_directions_N_per_m": 0.8, "outer_atoms_move_out_from_slab_middle_A": [{"F": -0.09}, {"F": -0.07}], "moment_within_spheres_of_topmost_atoms_μB": [{"Cr": 2.04}, {"Cr": 2.03}], "their_moment_within_spheres_in_the_crystal_μB": [{"Cr": 2.15}, {"Cr": 2.15}]}, "ground_state": {"method": "r²SCAN", "program": "dft", "energy_above_hull_meV_per_atom": 25, "magnetic_order": "ferromagnetic"}, "notes_on_the_results": {"notes": ["Relaxing forms new Ag–F bonds of 2.30 Å in place of severed ones.", "It moves F atoms by up to 2.4 Å, so the values are of a face that has rearranged, and may no longer end as it was cut.", "The atoms of so soft a crystal can stay where the learned potential left them, with forces under the limit, so the outer atoms' moves are unsure.", "The cut breaks 11.5 Ag–F (2.37 to 2.43 Å) bonds per nm², besides 2.3 Ag–F (2.75 Å) contacts, for the two new faces together.", "In r²SCAN+U (U = 1 eV on Cr) the crystal is a metal. Here it's relaxed and cut without the U, which our slabs keep only for closed shells, or for magnets with a clear gap. The slab's d or f electrons may still have settled in other orbitals than the crystal's, which isn't checked directly.", "Another cut of this face gives 0.42 J/m², as the mean of its two sides.", "The remaining notes are on the crystal's structure and ground state.", "The crystal lies 25 meV per atom above another structure of this formula, one built by analogy with a form of Ag₂NiCrF₇, in space group Cmmm.", "The ground state's Fermi level lies about 0.2 eV below a gap of about 1.7 eV, with 1 hole between them for every 11 atoms."]}, "run_times": {"this_property": ["The learned potential PET-OMat, first guess at the structure, which DFT may not use (11 atoms): 11 s on 4 vCPUs (AMD EPYC).", "The learned potential PET-OMat, screening and relaxations of candidate slabs, 3 runs (at most 96 atoms): from 2.0 min (1 face) to 5.1 min (13 faces) on 16 vCPUs, summing to 9.7 min.", "r²SCAN relaxation in a fixed cell, 6 runs (spin-polarised, cell with vacuum): from 3.5 min (33 atoms, 42 k-points, 9 steps) to 11 min (88 atoms, 20 k-points, 7 steps) on 16 vCPUs, summing to 39 min.", "r²SCAN single point, 11 runs (spin-polarised): from 69 s (11 atoms, 1,300 k-points) to 9.6 min (22 atoms, 728 k-points) on 16 vCPUs, summing to 46 min.", "Together these used 25 vCPU-hours.", "These runs were for 6 cuts of its faces together."]}}